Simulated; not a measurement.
{"material": "Ga0.75Sc0.25N with Y on 8.33% of the cation sites, stress-free", "series": ["Wurtzites with 4 Y on cation sites, in a cell of 48 formula units, stress-free: the host changes", "Ga0.75Sc0.25N with 4 X on cation sites, in a cell of 48 formula units, stress-free: the element X changes", "Ga0.75Sc0.25N with n Y on cation sites, in a cell of 48 formula units, stress-free: the number n changes"], "method": "Plane-wave PAW DFT in our DFT code, with static nuclei, in a neutral periodic cell of 48 formula units, Ga32Sc12Y4N48. Structures were searched with the learned potential PET-MAD, which also proposed the steps, and relaxed on r²SCAN+rVV10's forces at the k-point (¼, ¼, ¼). Values in r²SCAN, PBEsol and LDA are each relaxed again in that functional, on its own lattice, and HSE06's are single points on the r²SCAN+rVV10 structures. Energies, gaps and charges are taken on four k-points that include Γ, after a search for lower electronic states, which also tries spin in the main method, and in the others if the gap is narrow. A gap is between the last filled and the first empty level there, a defect's included. The smooth cutoff is centred at 570 eV, or 510 eV in HSE06. The cell's size and c/a are free, and it keeps its hexagonal shape. The cations are in one fixed quasi-random arrangement. Coordinations are Hoppe's effective ones, with their weighted bond lengths. The dopants' and vacancies' sites aren't searched again in the reversed state, so it can differ in energy. Uniform reversal is a climbing elastic band on which the columns of atoms along c are held in step. The atoms are otherwise free. A barrier is its top over the starting state. That top wasn't tested for a second unstable direction, so a lower way may lie beside it. The polarisation is half the charge that a reversal moves along c, by Berry phases. Those phases, and the images' and the reversed state's energies, are at (¼, ¼, ¼). The steepest slope is the field along c at which the band's own path would run downhill throughout. Nothing is relaxed in a field, so it only estimates the intrinsic coercive field. Real films switch by nuclei and moving walls, at lower fields. The free path holds no atoms, and its barrier depends on the cell's size. It was searched with PET-MAD, on which its way between the saddles rests. The other methods have only the saddle that is highest in the main one.", "known_errors": ["The checks against measurements give mean differences, for r²SCAN+rVV10 unless another method is named. Our marks were set beforehand. A value's is in brackets, and changes between compositions or stresses have to be within 50% of their size, with 80% going the right way.", "The polarisation, against the remanent one of AlScN, AlBN, AlYN, AlGdN, GaScN and ZnMgO films: 7% off on 15 values (mark 10%); the changes are 37% off; 6 of 6 go the right way. This met our marks.", "The steepest slope of a uniform reversal's energy against its polarisation, in stress-free cells, against alloy films' coercive fields: 4.0 times as large on 9 values (mark 50%). This missed our marks. In clamped AlScN it's 6 times. Films switch by nuclei and moving walls.", "That slope's relative changes, against those of coercive fields: the changes are 39% off; 12 of 14 go the right way. This met our marks.", "Barriers have no measured values. Other dopants weren't checked, nor the effects of vacancies.", "VASP's r²SCAN+rVV10 differs by 1% on 6 barriers (of 228 meV per formula unit on average).", "In undoped crystals, on 24 barriers (of 409 meV per formula unit on average), the differences from the RPA are 3% for r²SCAN+rVV10, 4% for r²SCAN, 8% for PBEsol, 4% for LDA and 2% for HSE06.", "The free path is searched twice, the second time harder, and the lower sound one is kept. ", "Our DFT code warns that the Berry phases' mesh is coarse, but 2×2×4 k-points changed 7 polarisations by 0.2% at most.", "Another quasi-random arrangement of the dopants changed 12 uniform barriers by 4% on average, and 19 meV per formula unit at most."], "starting_state": {"r²SCAN+rVV10": {"a_A": 3.327, "c_A": 5.199, "c_over_a": 1.563, "mean_u": 0.3889, "least_and_most_buckling_of_a_column_A": [0.39, 0.66], "volume_per_cation_site_A3": 24.92, "by_element": {"Ga": {"coordination": 4.0, "bond_A": 1.962, "bader_charge_e": 1.64}, "Y": {"coordination": 4.0, "bond_A": 2.212, "bader_charge_e": 1.98}, "Sc": {"coordination": 4.0, "bond_A": 2.086, "bader_charge_e": 1.89}, "N": {"coordination": 3.8, "bond_A": 1.998, "bader_charge_e": -1.73}}}, "gap_eV": {"r²SCAN+rVV10": 2.69, "HSE06": 3.49}}, "uniform_reversal": {"by the layered hexagonal structure": {"motion": "Each buckled layer flattens, and buckles the other way.", "barrier_meV_per_formula_unit": {"r²SCAN+rVV10": 219.8, "r²SCAN": 229.7, "PBEsol": 198.4, "LDA": 201.2, "HSE06": 226.4}, "polarisation_uC_per_cm2": {"r²SCAN+rVV10": 112.8, "r²SCAN": 112.9, "PBEsol": 113.0, "LDA": 114.7}, "steepest_slope_as_a_field_there_and_back_MV_per_cm": {"r²SCAN+rVV10": [21.6, 20.7], "r²SCAN": [22.1, 21.6], "PBEsol": [19.4, 18.8], "LDA": [20.0, 19.3]}, "reversed_state's_energy_meV_per_formula_unit": {"r²SCAN+rVV10": 9.3, "r²SCAN": 8.7, "PBEsol": 7.8, "LDA": 9.0}, "r²SCAN+rVV10": {"anions'_mean_travel_against_the_cations_A": 1.164, "effective_charge_of_an_anion_over_that_travel_e": -3.02, "images": {"charge_switched_uC_per_cm2": [0.0, 6.7, 16.0, 29.0, 48.9, 78.2, 114.1, 149.6, 178.1, 197.6, 210.5, 219.5, 225.7], "energy_meV_per_formula_unit": [0.0, 9.0, 36.7, 80.1, 136.4, 193.7, 219.5, 194.2, 139.1, 85.0, 43.5, 17.7, 9.3], "largest_force_left_eV_per_A": 0.03}}, "top": {"r²SCAN+rVV10": {"a_A": 3.473, "c_A": 4.606, "c_over_a": 1.326, "mean_u": 0.5017, "least_and_most_buckling_of_a_column_A": [-0.02, 0.0], "volume_per_cation_site_A3": 24.06, "by_element": {"Ga": {"coordination": 3.9, "bond_A": 1.996, "bader_charge_e": 1.66}, "Y": {"coordination": 4.7, "bond_A": 2.238, "bader_charge_e": 1.98}, "Sc": {"coordination": 4.6, "bond_A": 2.127, "bader_charge_e": 1.9}, "N": {"coordination": 4.0, "bond_A": 2.041, "bader_charge_e": -1.75}}}, "gap_eV": {"r²SCAN+rVV10": 1.83, "HSE06": 2.58}}}}, "lowest_free_path_found": {"search": "PET-MAD relaxed 10 paths, towards 1 reversed state. The one that was kept, by its r²SCAN+rVV10 top, began as the route by the layered hexagonal structure, taken by single columns. It has 18 high summits in PET-MAD, of which r²SCAN+rVV10 refined 1.", "barrier_meV_per_formula_unit": {"r²SCAN+rVV10": 77.5, "r²SCAN": 73.8, "PBEsol": 71.8, "LDA": 76.7, "HSE06": 71.7}, "r²SCAN+rVV10": {"barrier_eV_per_cell": 3.72, "barrier_over_the_lowest_uniform_one": 0.35, "columns_at_the_top": {"under a fifth of the way": 10, "on their way": 1, "over four fifths of the way": 13}}, "top": {"r²SCAN+rVV10": {"a_A": 3.351, "c_A": 5.205, "c_over_a": 1.553, "mean_u": 0.5181, "least_and_most_buckling_of_a_column_A": [-0.66, 0.66], "volume_per_cation_site_A3": 25.31, "by_element": {"Ga": {"coordination": 3.9, "bond_A": 1.959, "bader_charge_e": 1.64}, "Y": {"coordination": 4.2, "bond_A": 2.229, "bader_charge_e": 2.0}, "Sc": {"coordination": 4.0, "bond_A": 2.087, "bader_charge_e": 1.89}, "N": {"coordination": 3.8, "bond_A": 1.995, "bader_charge_e": -1.73}}}, "gap_eV": {"r²SCAN+rVV10": 2.37, "HSE06": 3.16}}}, "changes": {"from": "GaN with Sc on 25% of the cation sites, stress-free", "the barrier to uniform reversal by the layered hexagonal structure, in meV per formula unit": {"r²SCAN+rVV10": -48.4, "r²SCAN": -49.1, "PBEsol": -49.9, "LDA": -50.9, "HSE06": -49.7, "methods_agree_on_the_sign": "yes"}, "the barrier on the lowest free path found, in meV per formula unit": {"r²SCAN+rVV10": -17.9, "r²SCAN": -16.9, "PBEsol": -16.9, "LDA": -17.7, "HSE06": -16.4, "methods_agree_on_the_sign": "yes"}, "the polarisation that reverses by the layered hexagonal structure, in μC/cm²": {"r²SCAN+rVV10": -8.6, "r²SCAN": -8.2, "PBEsol": -8.5, "LDA": -9.0, "methods_agree_on_the_sign": "yes"}}, "r²SCAN+rVV10_structure_at_the_top_by_the_layered_hexagonal_structure": {"cell_A": [[10.42, 0.0, 0.0], [0.0, 12.032, 0.0], [0.0, 0.0, 9.212]], "fractional_positions": {"Ga": "0.9990 0.0014 0.9739; 0.1618 0.2453 0.9731; 0.0036 0.1601 0.2277; 0.1712 0.4065 0.2239; 0.9976 0.9968 0.4696; 0.1627 0.2451 0.4718; 0.9961 0.1517 0.7169; 0.9993 0.4969 0.9804; 0.1646 0.9223 0.2209; 0.9992 0.4975 0.4667; 0.1648 0.7538 0.4739; 0.9931 0.6754 0.7192; 0.1617 0.9175 0.7203; 0.3336 0.1694 0.2216; 0.4977 0.4107 0.2249; 0.5063 0.2462 0.4748; 0.3311 0.5014 0.9708; 0.5015 0.7558 0.9700; 0.5003 0.9245 0.2195; 0.5018 0.7577 0.4738; 0.5031 0.9192 0.7240; 0.8433 0.2416 0.9761; 0.6677 0.1629 0.2203; 0.6682 0.9999 0.4712; 0.8336 0.2374 0.4686; 0.6708 0.1576 0.7250; 0.8330 0.7576 0.9730; 0.8333 0.9260 0.2267; 0.6674 0.5016 0.4658; 0.8314 0.7578 0.4736; 0.6703 0.6783 0.7157; 0.8335 0.9186 0.7186", "Y": "0.1613 0.4146 0.7255; 0.9976 0.6685 0.2285; 0.8325 0.4098 0.7162; 0.6655 0.5092 0.9778", "Sc": "0.1603 0.7531 0.9634; 0.3271 0.9998 0.9732; 0.5023 0.2495 0.9732; 0.3333 0.9979 0.4680; 0.3321 0.1643 0.7195; 0.5041 0.4175 0.7130; 0.3369 0.6719 0.2198; 0.3336 0.4978 0.4632; 0.3383 0.6741 0.7167; 0.6727 0.9968 0.9735; 0.8358 0.4025 0.2281; 0.6616 0.6796 0.2344", "N": "0.0006 0.9990 0.2262; 0.1687 0.2438 0.2223; 0.0028 0.1602 0.4642; 0.1587 0.4084 0.4675; 0.9983 0.9936 0.7186; 0.1506 0.2316 0.7236; 0.0017 0.1623 0.9816; 0.1665 0.4166 0.9814; 0.0103 0.4843 0.2277; 0.1744 0.7644 0.2144; 0.0001 0.6680 0.4791; 0.1573 0.9136 0.4708; 0.9951 0.5197 0.7208; 0.1576 0.7562 0.7261; 0.9855 0.6620 0.9700; 0.1551 0.9226 0.9718; 0.3322 0.0058 0.2238; 0.5009 0.2466 0.2225; 0.3351 0.1741 0.4766; 0.5101 0.4095 0.4730; 0.3321 0.9908 0.7207; 0.5145 0.2424 0.7272; 0.3255 0.1714 0.9668; 0.4838 0.4176 0.9671; 0.3344 0.4914 0.2289; 0.4966 0.7672 0.2275; 0.3327 0.6771 0.4706; 0.5095 0.9184 0.4712; 0.3395 0.5060 0.7086; 0.5116 0.7602 0.7175; 0.3408 0.6652 0.9698; 0.4972 0.9135 0.9737; 0.6659 0.0016 0.2209; 0.8355 0.2325 0.2345; 0.6652 0.1615 0.4678; 0.8320 0.4128 0.4663; 0.6673 0.9969 0.7254; 0.8355 0.2244 0.7119; 0.6815 0.1692 0.9786; 0.8465 0.4030 0.9801; 0.6587 0.4980 0.2275; 0.8250 0.7700 0.2352; 0.6657 0.6690 0.4723; 0.8316 0.9222 0.4749; 0.6625 0.5188 0.7190; 0.8323 0.7578 0.7124; 0.6681 0.6906 0.9774; 0.8453 0.9154 0.9720"}}, "run_times": ["one route's r²SCAN+rVV10 relaxations and elastic bands in our DFT code, with starts and steps from PET-MAD (96 atoms): 1,271 s on 8 vCPUs (Intel Xeon).", "a search for paths with PET-MAD, and its r²SCAN+rVV10 saddles in our DFT code, 2 runs (96 atoms): 3,810 to 7,625 s each on 8 vCPUs (Intel Xeon).", "r²SCAN+rVV10 single points in our DFT code, with a search for lower electronic states and Bader charges (96 atoms): 1,590 s on 8 vCPUs (Intel Xeon).", "the phases, bands and saddle relaxed again in r²SCAN, in our DFT code, with steps from PET-MAD (96 atoms): 534 s on 8 vCPUs (AMD EPYC).", "r²SCAN single points in our DFT code, with a search for lower electronic states (96 atoms): 588 s on 8 vCPUs (Intel Xeon).", "the phases, bands and saddle relaxed again in PBEsol, in our DFT code, with steps from PET-MAD (96 atoms): 1,197 s on 8 vCPUs (Intel Xeon).", "PBEsol single points in our DFT code, with a search for lower electronic states (96 atoms): 103 s on 8 vCPUs (AMD EPYC).", "the phases, bands and saddle relaxed again in LDA, in our DFT code, with steps from PET-MAD (96 atoms): 547 s on 8 vCPUs (Intel Xeon).", "LDA single points in our DFT code, with a search for lower electronic states (96 atoms): 95 s on 8 vCPUs (AMD EPYC).", "HSE06 single points in our DFT code, with a search for lower electronic states (96 atoms): 1,697 s on 16 vCPUs (Intel Xeon).", "r²SCAN+rVV10 single points in our DFT code, with a search for lower electronic states and Berry phases (96 atoms): 827 s on 8 vCPUs (Intel Xeon).", "r²SCAN single points in our DFT code, with a search for lower electronic states and Berry phases (96 atoms): 1,393 s on 8 vCPUs (Intel Xeon).", "PBEsol single points in our DFT code, with a search for lower electronic states and Berry phases (96 atoms): 145 s on 8 vCPUs (AMD EPYC).", "LDA single points in our DFT code, with a search for lower electronic states and Berry phases (96 atoms): 177 s on 8 vCPUs (Intel Xeon)."]}